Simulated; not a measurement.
{"material": "amorphous Si₅₉Mg₄₁ oxynitride with 36% N", "family": "silicate glasses and oxynitrides", "design": {"base": "Si", "second": "Mg", "second_percent": 41, "third": null, "third_percent": 0, "fourth": null, "fourth_percent": 0, "nitrogen": 36}, "nominal_atomic_percent": {"Mg": 17.47, "N": 20.66, "O": 36.74, "Si": 25.13}, "method": "One cell of this glass, which learned potentials quenched from the melt and DFT then relaxed. One cell's values scatter about the glass's. Springs kept the hot anions from pairing. So fast a quench leaves more disorder than a real glass has, and the composition may really crystallise or unmix. VASP then calculated the cells in r²SCAN+rVV10 at one k-point, without spin. A cell counts as relaxed if no force is over 0.15 eV/Å. A learned potential proposes how the ions follow a strain or a field, and directions in which it slides are pinned. That can leave one cell's modulus a fifth too high. The moduli are Voigt's averages, an upper bound. Neighbours are counted within 1.32 times the cation's usual distance to its three nearest anions, and their means are over the cations. The mean bond length averages each kind of bond's median. The formation energy is from the elements' crystals and molecules, whose runs had their own cutoff and k-meshes, with no correction. The electrons' responses are plain r²SCAN's. The spectrum is of independent electrons on a finer mesh, with the empty bands raised by HSE06's shift. Tauc's line is fitted where α is 30,000 to 200,000 per cm, and no gap is given where it ends well below the cells' lowest transitions. The index is at 633 nm, from ε∞ in a finite field, with that spectrum's dispersion.", "check_against_measurements": {"summary": "Against measurements on dense films and bulk glasses of oxides and oxynitrides, this method's mean error, and its root-mean-square error in a change, were: density 1% low and 5% (45 cases); Young's modulus 18% low and 21% (29 cases); index 1% high and 3% (34 cases); dielectric constant κ 3% low and 37% (76 cases); Tauc gap 13% low and 23% (31 cases, and 1 with no value). Over amorphous materials of all sorts, they were 1% high and 2% for 50 bond lengths, and 1% high and 13% for 53 coordination numbers. No formation energy or thermal conductivity was compared.", "properties": {"density": {"bar": "met", "least_change_taken_as_resolved": "12%"}, "Young's modulus": {"bar": "missed, with an error in a change of 21% (23% among films), against a bar of 11% and 64% for predicting no change", "least_change_taken_as_resolved": "26%"}, "refractive index": {"bar": "missed, with an error in a change of 4.1% among films, against a bar of 3.5% and 19% for predicting no change", "least_change_taken_as_resolved": "7%"}, "dielectric constant κ": {"bar": "missed, with an error in a change of 37% (45% among films), against a bar of 15% and 90% for predicting no change", "least_change_taken_as_resolved": "45%"}, "Tauc gap": {"bar": "missed, with an error in a change of 23%, against a bar of 9% and 39% for predicting no change", "least_change_taken_as_resolved": "26%"}, "mean bond length": {"bar": "missed, with an error in a change of 2.7% among films, against a bar of 2% and 22% for predicting no change", "least_change_taken_as_resolved": "4%"}, "mean coordination number": {"bar": "missed, with an error in a change of 13% (15% among films), against a bar of 10% and 69% for predicting no change", "least_change_taken_as_resolved": "17%"}}}, "atoms_in_the_cell": {"Mg": 17, "N": 20, "O": 35, "Si": 24}, "density_g_per_cm3": 2.868, "youngs_modulus_gpa": 151.066, "mean_coordination": 4.366, "mean_bond_length_angstrom": 1.871, "formation_energy_ev_per_atom": -2.289, "bulk_modulus_gpa": 114.488, "shear_modulus_gpa": 59.006, "failures": [], "structure_from_the_learned_potential": {"cubic_cell_side_angstrom": 10.394, "positions_angstrom": {"Mg": [[1.231, 4.844, 6.614], [1.075, 9.857, 3.438], [1.777, 9.142, 6.337], [4.292, 5.748, 2.082], [9.487, 7.583, 1.052], [6.591, 0.237, 4.586], [0.113, 0.399, 0.12], [9.441, 5.27, 9.403], [3.959, 8.603, 3.785], [2.779, 0.384, 9.218], [3.191, 3.717, 9.493], [8.762, 6.629, 6.75], [9.298, 0.461, 5.795], [7.135, 5.972, 1.529], [6.935, 0.961, 7.505], [5.953, 4.2, 7.56], [6.073, 5.754, 4.661]], "N": [[2.114, 7.371, 5.091], [8.973, 9.316, 10.14], [1.716, 5.812, 2.66], [1.234, 2.815, 3.829], [0.243, 5.379, 4.682], [0.797, 0.341, 5.234], [5.983, 4.698, 2.519], [6.69, 2.714, 8.846], [5.325, 7.224, 9.012], [10.345, 8.077, 3.349], [3.128, 7.289, 0.698], [4.63, 6.508, 6.368], [8.969, 5.417, 2.403], [5.768, 7.568, 1.319], [3.178, 2.007, 5.768], [5.627, 3.685, 5.58], [0.318, 8.497, 7.978], [8.192, 6.744, 4.804], [2.875, 4.648, 5.033], [0.611, 6.465, 10.289]], "O": [[4.34, 4.818, 8.43], [0.583, 2.713, 6.505], [0.465, 0.763, 2.048], [0.373, 3.417, 1.298], [0.97, 1.396, 9.01], [6.387, 0.352, 9.577], [5.497, 0.505, 6.287], [4.4, 6.646, 3.832], [1.637, 9.641, 0.033], [8.6, 1.445, 0.022], [8.316, 9.548, 4.672], [8.382, 3.989, 0.29], [7.063, 10.177, 1.545], [1.599, 3.918, 8.422], [10.363, 5.937, 7.747], [2.537, 6.805, 8.194], [7.354, 5.598, 7.859], [7.957, 8.019, 2.479], [2.984, 4.74, 0.694], [2.673, 9.274, 2.489], [6.595, 2.14, 3.565], [8.14, 4.15, 4.819], [5.693, 2.293, 1.079], [4.177, 2.89, 3.35], [8.724, 0.057, 7.648], [9.445, 3.223, 8.577], [3.412, 9.814, 5.062], [7.947, 6.57, 10.168], [9.066, 2.641, 2.722], [5.763, 9.255, 3.514], [7.942, 8.011, 7.995], [4.058, 1.908, 9.468], [7.745, 1.732, 5.777], [4.143, 9.425, 0.11], [3.106, 10.213, 7.473]], "Si": [[9.2, 9.101, 8.436], [0.994, 6.881, 3.918], [3.474, 6.345, 5.176], [2.741, 8.959, 0.937], [8.983, 5.373, 4.11], [1.562, 4.507, 3.852], [0.603, 2.695, 8.173], [0.286, 2.263, 2.524], [3.879, 0.433, 6.187], [8.203, 2.786, 9.559], [6.508, 8.778, 2.189], [7.034, 6.881, 8.838], [1.486, 1.847, 5.326], [4.693, 7.834, 0.084], [8.737, 8.157, 3.96], [7.049, 2.946, 4.948], [5.6, 1.848, 9.91], [4.043, 3.268, 4.973], [7.733, 0.01, 0.11], [4.159, 6.367, 7.954], [0.939, 7.045, 8.627], [1.972, 5.994, 0.9], [9.226, 3.937, 1.72], [5.618, 3.088, 2.538]]}}, "structure_relaxed_by_dft": {"cubic_cell_side_angstrom": 10.373, "positions_angstrom": {"Mg": [[1.24, 4.852, 6.608], [1.078, 9.843, 3.428], [1.778, 9.122, 6.321], [4.291, 5.737, 2.067], [9.466, 7.559, 1.057], [6.578, 0.24, 4.587], [0.105, 0.4, 0.119], [9.429, 5.26, 9.386], [3.957, 8.587, 3.771], [2.76, 0.381, 9.196], [3.195, 3.71, 9.467], [8.742, 6.6, 6.736], [9.276, 0.465, 5.793], [7.126, 5.971, 1.532], [6.919, 0.938, 7.496], [5.949, 4.183, 7.547], [6.059, 5.763, 4.673]], "N": [[2.114, 7.363, 5.088], [8.956, 9.287, 10.122], [1.714, 5.799, 2.652], [1.231, 2.81, 3.815], [0.247, 5.374, 4.679], [0.79, 0.339, 5.222], [5.975, 4.682, 2.502], [6.668, 2.697, 8.83], [5.323, 7.216, 8.989], [10.323, 8.067, 3.347], [3.127, 7.267, 0.677], [4.637, 6.506, 6.346], [8.954, 5.416, 2.397], [5.756, 7.561, 1.314], [3.167, 2.004, 5.771], [5.614, 3.686, 5.565], [0.321, 8.482, 7.946], [8.175, 6.738, 4.794], [2.871, 4.638, 5.034], [0.615, 6.451, 10.266]], "O": [[4.347, 4.812, 8.412], [0.579, 2.722, 6.488], [0.454, 0.755, 2.041], [0.361, 3.409, 1.29], [0.966, 1.395, 8.994], [6.37, 0.326, 9.548], [5.485, 0.511, 6.277], [4.388, 6.629, 3.816], [1.619, 9.614, 0.026], [8.58, 1.441, 0.022], [8.299, 9.544, 4.664], [8.352, 3.983, 0.287], [7.049, 10.17, 1.547], [1.598, 3.921, 8.408], [10.341, 5.924, 7.732], [2.537, 6.785, 8.161], [7.345, 5.576, 7.845], [7.943, 8.004, 2.472], [2.991, 4.719, 0.698], [2.657, 9.229, 2.479], [6.569, 2.13, 3.566], [8.126, 4.149, 4.821], [5.666, 2.259, 1.081], [4.159, 2.878, 3.35], [8.707, 0.065, 7.642], [9.421, 3.222, 8.556], [3.404, 9.805, 5.036], [7.941, 6.556, 10.151], [9.03, 2.634, 2.72], [5.757, 9.234, 3.518], [7.934, 7.993, 7.972], [4.044, 1.897, 9.43], [7.728, 1.734, 5.776], [4.128, 9.419, 0.107], [3.099, 10.17, 7.461]], "Si": [[9.187, 9.082, 8.418], [0.997, 6.876, 3.914], [3.468, 6.335, 5.17], [2.726, 8.93, 0.925], [8.97, 5.367, 4.104], [1.56, 4.498, 3.846], [0.6, 2.695, 8.154], [0.274, 2.254, 2.522], [3.866, 0.432, 6.179], [8.18, 2.78, 9.538], [6.497, 8.768, 2.185], [7.026, 6.866, 8.82], [1.477, 1.841, 5.314], [4.689, 7.829, 0.077], [8.719, 8.151, 3.955], [7.034, 2.945, 4.941], [5.581, 1.824, 9.888], [4.03, 3.263, 4.974], [7.719, 0.001, 0.108], [4.163, 6.361, 7.932], [0.942, 7.037, 8.606], [1.97, 5.973, 0.896], [9.192, 3.933, 1.717], [5.596, 3.071, 2.528]]}}, "run_times": ["melt and quench on the learned potential PET-MAD-S 1.6 (with VASP's single points, to correct its pressure), 6 runs (96 to 99 atoms): 5,670 to 6,690 s each on 4 vCPUs (AMD EPYC).", "r²SCAN+rVV10 relaxation in VASP, 6 runs (96 to 99 atoms): 228 to 336 s each on 16 vCPUs (AMD EPYC, Intel Xeon).", "r²SCAN response to a field in VASP, 4 runs (96 to 99 atoms): 773 to 982 s each on 16 vCPUs (AMD EPYC).", "r²SCAN+rVV10 force constants in VASP, 4 runs (96 to 99 atoms): 386 to 585 s each on 16 vCPUs (AMD EPYC, Intel Xeon).", "r²SCAN+rVV10 elastic constants in VASP, 6 runs (96 to 99 atoms): 530 to 942 s each on 16 vCPUs (AMD EPYC).", "HSE06 levels in VASP, 4 runs (96 to 99 atoms): 117 to 148 s each on 16 vCPUs (AMD EPYC).", "r²SCAN optical spectrum in VASP, 4 runs (96 to 99 atoms): 315 to 411 s each on 16 vCPUs (AMD EPYC, Intel Xeon)."]}